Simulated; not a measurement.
{"formula": "HgCd3Te4", "space_group": "P-4m2", "property": "band gap's change with temperature", "method": {"name": "the non-adiabatic theory of Allen, Heine and Cardona, with r²SCAN's electrons and harmonic phonons from displaced atoms in a supercell", "program": "VASP 6.6.1, with our DFT code for the Born charges and the electronic permittivity; UPET 0.3.1 for the learned potentials; phonopy 4.13.0 to test the phonons; and our own scripts for the force constants, the longest polar waves and Fröhlich's estimate", "known_error": "In our tests on tetrahedral group IV, III–V and II–VI semiconductors, 12 slopes near 300 K were typically 12% off measurement, mostly too gentle, and 15 zero-point shifts 40% off (most against the values in Miglio et al., arXiv:2011.12765), mostly too large in size, but other crystals may err far more: in LiH the method missed nearly all of the gap's measured fall from 0 to 300 K."}, "notes": ["Each shift, and each change of the cell, is from the static crystal, whose atoms are at rest. A band edge's shift is positive upward in energy. The edges' wave vectors are the ground state's, and a real or warm crystal may order its valleys otherwise. Excitons, spin–orbit coupling and the phonons' anharmonicity are left out.", "The phonons were calculated in one supercell, of 64 atoms and with one wave vector for its electrons, and interpolated to a mesh of 20×20×8, with a correction for longer polar waves.", "The interpolation has the atoms' dipoles but not their quadrupoles, which overstates the piezoelectric coupling to sound, and can steepen the gap's fall by a few hundredths of a meV/K.", "With Te and Hg, spin–orbit coupling can change an edge and its shift.", "The vibrations are calculated without rVV10, in the cell that was relaxed with it.", "The real gap of some compounds of Hg widens with warming. If this is such a crystal, even the slope's sign may be wrong. After our tests, and with our DFT code, this method gave PbTe +0.03 meV/K in all and −0.08 at a fixed lattice, against a measured +0.3 to +0.5 (quoted in arXiv:1809.02643).", "Fröhlich's binding, αħω, is what the field of the polar phonons alone would give a carrier at its band edge, and is only for comparison. Its mass is the square of the mean of √m over directions and over the edge's bands, a polar phonon's energy from the edge.", "The remaining notes are on the crystal's structure and ground state.", "The ground state's two gaps alone don't show whether spin–orbit coupling has inverted the bands.", "Without spin–orbit coupling, a narrow gap in r²SCAN+rVV10 of a compound of Sb, Te, Hg or Tl can be too wide as well as too narrow.", "With spin–orbit coupling a gap in r²SCAN+rVV10 is usually too narrow, unless the bands are inverted, so it needn't be nearer the real one than the gap without."], "caution": "Some of these results are doubtful; see the notes after them.", "structure": {"cell": {"a": 4.611, "c": 13.03}, "sites": [["Hg", "1a", 0, 0, 0], ["Cd", "1d", 0, 0, 0.5], ["Cd", "2f", 0.5, 0.5, 0.2501], ["Te", "2g", 0, 0.5, 0.1256], ["Te", "2g", 0, 0.5, 0.625]], "relaxed_in": "r²SCAN+rVV10", "starting_structure": "a calculated one from the Alexandria database"}, "values": {"slope_at_300_K_meV_per_K": null, "zero_point_shift_meV": null, "shift_at_300_K_meV": null, "change_from_0_to_300_K_meV": null, "band_gap_at_300_K_in_r²SCAN+rVV10_eV": null, "by_vibrations_at_a_fixed_lattice": {"slope_at_300_K_meV_per_K": -0.08, "zero_point_shift_meV": -26, "shift_at_300_K_meV": -41}, "valence_edge_at_a_fixed_lattice": {"at": "Γ", "slope_at_300_K_meV_per_K": 0.08, "zero_point_shift_meV": 17, "shift_at_300_K_meV": 34}, "conduction_edge_at_a_fixed_lattice": {"at": "Γ", "slope_at_300_K_meV_per_K": 0.0, "zero_point_shift_meV": -9, "shift_at_300_K_meV": -7}, "frohlich_coupling": {"hole": 0.73, "electron": 0.28}, "frohlich_binding_meV": {"hole": 12, "electron": 4}, "frohlich_mass_m_e": {"hole": 0.42, "electron": 0.063}, "mean_electronic_permittivity": 8.8, "mean_static_permittivity": 13.0, "mean_polar_phonon_meV": 16, "mean_phonon_meV": 12, "rms_displacement_along_one_axis_pm": {"Cd": {"0 K": 4.9, "300 K": 15.8}, "Te": {"0 K": 4.3, "300 K": 13.8}, "Hg": {"0 K": 4.9, "300 K": 19.6}}}, "ground_state": {"method": "r²SCAN+rVV10", "program": "our DFT code", "energy_above_hull_meV_per_atom": 3, "band_gap_eV": 0.71, "band_gap_with_spin_orbit_eV": 0.46, "magnetic_order": "none"}, "notes_on_the_results": {"notes": ["The thermal expansion is left out, since in the learned potential PET-OMAD, which relaxes the structure in place of DFT, some modes change so steeply with strain that the approximation fails by 300 K, as it does near a soft mode or in a very anharmonic crystal.", "Taken at face value it gives a mean linear coefficient of 2.8 × 10⁻⁶/K.", "Without the expansion there are no totals, and the values at a fixed lattice aren't those of a real crystal.", "Halving that mesh moves the shifts at 0 and 300 K by 11 and 5 meV, and the slope by 0.03 meV/K.", "Hg moves so far that anharmonicity, which is left out, probably matters at 300 K.", "In VASP's runs for the vibrations, the gap between the wave vectors of the ground state's edges is 0.73 eV before any shift."]}, "run_times": {"this_property": ["Our DFT code, r²SCAN single point (8 atoms, 128 k-points): 12 s on 4 vCPUs (AMD EPYC).", "Our DFT code, r²SCAN DFPT permittivity and Born charges with their ground state (8 atoms, 128 k-points, further k-points of its own for the field's response): 31 s on 16 vCPUs (AMD EPYC).", "The learned potential PET-OMAD, relaxation, and quasi-harmonic phonons in supercells (8-atom unit cell): 2.1 min on 4 vCPUs (AMD EPYC)."]}}